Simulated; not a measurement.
{"formula": "HoRu3B2", "space_group": "P6/mmm", "property": "plasma frequency and Fermi velocity", "method": {"name": "r²SCAN", "program": "Our DFT code and BoltzTraP2 26.3.1", "known_error": "In our tests on 28 metals, its plasma frequencies missed the measured ones by 13% in the median and were mostly too high, most of all in the magnets Fe and FeSn, at 1.7 and 2.6 times the measured."}, "notes": ["BoltzTraP2 interpolated the bands from 528 irreducible k-points. The sums over the Fermi surface are at 300 K, without spin–orbit coupling. The plasma frequency is Drude's, unscreened. All electrons are taken to have one mean free path λ, which isn't calculated. Correlations that make electrons heavier are left out.", "The remaining notes are on the crystal's structure and ground state.", "Ho is calculated as trivalent, with its 4f electrons held in the core, so their moment and levels are left out. Its PAW file is pslibrary's, regenerated with an added f projector that was set by agreement with VASP."], "values": {"plasma_frequency_eV": 4.5, "rms_fermi_velocity_1e5_m_per_s": 4.16, "resistivity_times_mean_free_path_1e-16_ohm_m2": 11.2, "lowest_plasma_frequency_eV": 3.94, "highest_plasma_frequency_eV": 5.45, "resistivity_times_mean_free_path_along_best_axis_1e-16_ohm_m2": 8.79, "resistivity_times_mean_free_path_along_worst_axis_1e-16_ohm_m2": 13.0}, "structure": {"cell": {"a": 5.461, "c": 3.014}, "sites": [["Ho", "1a", 0, 0, 0], ["Ru", "3g", 0.5, 0, 0.5], ["B", "2c", "1/3", "2/3", 0]], "relaxed_in": "r²SCAN", "starting_structure": "a measured one from the Crystallography Open Database"}, "ground_state": {"method": "r²SCAN", "program": "our DFT code", "energy_above_hull_meV_per_atom": 0, "magnetic_order_without_4f_moments": "none"}, "notes_on_the_results": {"notes": ["The plasma frequency is 3.94 eV in the ab plane and 5.45 along c, with a root mean square of 4.50. On their own k-mesh, these sums have 0.58 states per eV and atom at the Fermi level.", "The resistivity times λ is 13.0 × 10⁻¹⁶ Ω m² in the ab plane and 8.79 along c, with a harmonic mean of 11.2."]}, "run_times": {"this_property": ["Our DFT code, r²SCAN single point with band energies, 4 runs (6 atoms, 637 k-points): from 9 s (bands at 96 k-points) to 17 s (bands at 320 k-points) on 4 vCPUs (AMD EPYC), summing to 48 s.", "Our DFT code, r²SCAN single point with band energies (6 atoms, 637 k-points, bands at 528 k-points): 8 s on 16 vCPUs (AMD EPYC).", "BoltzTraP2, band interpolation and Boltzmann transport, 3 runs (6 atoms, 5 bands): from 8 s (228 irreducible k-points) to 11 s (528 irreducible k-points) on 4 vCPUs (AMD EPYC), summing to 29 s.", "Together these used 7.3 vCPU-minutes."]}}